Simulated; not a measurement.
{"formula": "BaBiCuSe3", "space_group": "P2_1/m", "property": "orbital make-up of the electronic states", "method": {"name": "r²SCAN+rVV10, with Löwdin's projections of the states", "program": "our DFT code", "known_error": "In our tests on 61 crystals, our DFT code and VASP agreed within 0.05 eV on a centre and 1 point on a share nine times in ten, but another choice of orbitals often changes a share by 10 to 60% of itself, and typically moves a centre by 0.1 eV, or by 0.3 for an early metal's d and 0.7 for a metal's p."}, "notes": ["Our DFT code projects the states on free atoms' orbitals, made orthogonal by Löwdin's method, and our own script averages over energy, so counts and shares are approximate.", "A shell's centre is the mean energy of the middle 80% of its filled states, over all its element's atoms, and its marks are the means around their 10% and 90% points. Its count includes its share of the bonds, so a formally empty shell has one too.", "Energies are from the valence-band top, and states are counted down to −12 eV, or −17 for Ba 5p, Bi 6s, Bi 6p and Se 4p. A shell may have gaps between its marks, so its centre is a mean and needn't be a level. Weight in a distant band can pull a mark far out, and the centre too.", "The shares of the highest filled and the lowest empty state are means over any states that are degenerate with them. Those within 0.3 eV can differ, since a flatter band nearby can outweigh that state.", "The rest of the states lies in shells that aren't named, such as most elements' outer s, or in no orbital, as between the atoms. Most metals' empty p shells aren't projected on, so their neighbours' counts and shares take in part of that weight.", "The empty d shell of Ba is projected on for the shares, and not for the counts.", "The d shell of Ba is wide enough to take in part of the neighbours' states, so its weight in the filled states can be too high.", "These states are calculated without spin–orbit coupling, which would split Ba 5p, Bi 6p and Se 4p, and could mix or swap the make-up of the band edges.", "The remaining notes are on the crystal's structure and ground state.", "The ground state's two gaps alone don't show whether spin–orbit coupling has inverted the bands.", "r²SCAN+rVV10 puts Cu's and Ag's filled d levels too high, so such a compound's gap is typically 0.6 to 1.1 eV too narrow, and can close.", "With spin–orbit coupling a gap in r²SCAN+rVV10 is usually too narrow, unless the bands are inverted, so it needn't be nearer the real one than the gap without."], "caution": "The crystal's structure or ground state is in some doubt; see the notes after the results.", "values": {"filled_shells": {"Ba 5p": {"electrons_per_atom": 6.0, "centre_eV": -13.45, "lower_mark_eV": -14.2, "upper_mark_eV": -12.6}, "Bi 6s": {"electrons_per_atom": 2.0, "centre_eV": -10.87, "lower_mark_eV": -14.2, "upper_mark_eV": -3.9}, "Bi 6p": {"electrons_per_atom": 2.2, "centre_eV": null, "lower_mark_eV": null, "upper_mark_eV": -2.9}, "Cu 3d": {"electrons_per_atom": 9.8, "centre_eV": -1.88, "lower_mark_eV": -3.4, "upper_mark_eV": -0.8}, "Se 4p": {"electrons_per_atom": 4.9, "centre_eV": -3.01, "lower_mark_eV": -5.1, "upper_mark_eV": -1.1}}, "shares_within_0.3_eV_of_the_valence_band_top_percent": {"Cu 3d": 47, "Se 4p": 47, "Ba 5d": 4, "the rest": 2}, "shares_within_0.3_eV_of_the_conduction_band_bottom_percent": {"Bi 6p": 57, "Se 4p": 14, "Ba 5d": 5, "Cu 3d": 1, "the rest": 22}, "shares_of_the_highest_filled_state_percent": {"Se 4p": 50, "Cu 3d": 46, "Ba 5d": 3, "the rest": 1}, "shares_of_the_lowest_empty_state_percent": {"Bi 6p": 62, "Se 4p": 9, "Ba 5d": 4, "the rest": 25}}, "structure": {"cell": {"a": 8.942, "b": 4.189, "c": 9.164, "beta": 104.28}, "sites": [["Ba", "2e", 0.1844, 0.25, 0.2452], ["Bi", "2e", 0.6685, 0.25, 0.1574], ["Cu", "2e", 0.0721, 0.25, 0.5795], ["Se", "2e", 0.1084, 0.25, 0.8645], ["Se", "2e", 0.5568, 0.25, 0.8248], ["Se", "2e", 0.7912, 0.25, 0.4789]], "relaxed_in": "r²SCAN+rVV10", "starting_structure": "a calculated one from the Alexandria database"}, "ground_state": {"method": "r²SCAN+rVV10", "program": "our DFT code", "energy_above_hull_meV_per_atom": 14, "magnetic_order": "none"}, "notes_on_the_results": {"notes": ["Part of Bi 6p lies far down, among the s bands, which pull its lower mark down to −12.0 eV, and can pull its centre too, which comes out at −4.90 eV, so neither is given as a value.", "The highest energy at which Ba 5p holds most of the states is −13.24 eV, with no empty range between that and the next filled states.", "The remaining notes are on the crystal's structure and ground state.", "The crystal lies 14 meV per atom above another structure of this formula, one built by analogy with a form of BaLaCuSe₃, in space group Pnma."]}, "run_times": {"this_property": ["Our DFT code, r²SCAN+rVV10 single point with density of states, 2 runs (12 atoms, 112 k-points, 637-point k-mesh for the density of states): 46 to 52 s each on 16 vCPUs (AMD EPYC).", "Of these, the runs added for the analysis of the shells (methods run: r²SCAN+rVV10) used 12 vCPU-minutes.", "Of these, the runs added for the analysis of the band edges (methods run: r²SCAN+rVV10) used 14 vCPU-minutes.", "A calculation may also rest on runs that weren't added for it."]}}